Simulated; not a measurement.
{"subject": "A step of wet etching: the Si–Ge bond of Si(OH)₂–Ge on an edge of a ten-atom cage cut from silicon and capped with H, as on a (100) face, with Si elsewhere, attacked in water by HO₂⁻, as an oxidant, with 3 further water molecules", "context": "The cluster is a free molecule that stands for one site of SiGe, with no lattice to hold it. The etchant is met in the SC-1 clean. Clusters and etchants are crossed systematically, so this needn't be a workable etch, and one step's rate isn't a film's etch rate.", "cluster_smiles": "O[Si:1]1(O)[SiH]2[SiH2][SiH]3[SiH2][SiH]([SiH2]2)[SiH2][GeH:2]1[SiH2]3", "etchant_smiles": "[O-:3][OH:4]", "numbered_atoms": "1 is the centre, 2 leaves it, and 3 or an atom like it attacks, and parts from 4. Protons on N, O, S and halogens are free to move, so the names are of the starting forms.", "total_charge": -1, "method": {"search": "A learned potential (OrbMol-v2), with a correction for the solvent that we fitted to DFT, searched at random for the complexes, intermediates and saddles, with protons passing directly or by way of the other molecules. It kept only paths on which the named etchant breaks the named bond, though a water may bind the centre too, and which leave the cluster's other bonds whole. So an attack by another of the molecules, on another bond or on a capping group may be faster. Most of that search ran on a quicker network that we taught to copy the potential, which then refined the lowest. All structures are closed shells, so no path by way of radicals, or of the solid's own electrons and holes, was searched.", "structures_and_vibrations": "B3LYP-D4 in PySCF, in a C-PCM continuum of water with SMD's radii (but at least 2 Å for metals), then converged the lowest candidates, followed each saddle downhill to both its ends by relaxations in short steps, and gave the vibrations, by differences of its forces. Its basis is def2-SVP on H to F, and def2-TZVP on heavier atoms without the main groups' f functions, with diffuse functions on N, chalcogens and halogens. Every structure, vibration and energy here is from DFT or beyond. ", "energies": "Final energies are single points by PySCF, in the def2-TZVPD basis with density fitting, in SMD's continuum of water at 25 °C, with SMD18's radii for Br and I and at least 2 Å for each metal. Elements past Kr have def2's scalar-relativistic core potentials, and there is no other relativity, no spin–orbit coupling and no counterpoise correction. The second continuum is C-PCM, with 1.2 times the van der Waals radii (1.32 Å for H, and at least 2.4 Å for metals) and no surface tensions. The values in a vacuum are on the same structures. There most ions with two or more negative charges don't bind their last electrons, which only the basis holds in.", "charges_and_bond_orders": "Charges, Wiberg's bond orders (both in intrinsic atomic orbitals) and frontier levels are ωB97M-V's in SMD. Atoms are numbered by their lines in that point's own structure, and angles are in degrees.", "free_energies": "A free energy adds to each method's energy the zero-point and thermal terms of a rigid rotor and harmonic oscillator, with Grimme's free-rotor entropy for soft modes, at 1 mol/L. Each state is the lowest arrangement that was found for it, with no symmetry number or entropy of conformers, so values are for one bond. Changes of conformer and of hydrogen bonds, the moves of protons away from an intermediate's centre or within the reactants' and products' complexes, and a metal's uptake of water are all taken to be fast.", "barriers_and_rates": "The barrier is the largest rise in free energy along the path, from the separate reactants, their complex, or any intermediate that is reached before that rise's top. B3LYP-D4, with estimated thermal terms, judges which minima off the path are so reached. But where such a minimum seemed deep enough to raise the barrier, and its way in lay within about 30 kJ/mol of that top, ωB97M-V at 25 °C settles it for all methods. Every method's barrier is along the path that is lowest by ωB97M-V, which needn't be its own lowest. Rates are Eyring's, with no tunnelling or recrossing. The continuum is that of pure water at 25 °C at every temperature, which is a rough stand-in for a hot or concentrated bath, and its own entropy is counted in the energy. Bringing molecules together costs a gas's entropy here, so a barrier from the separate reactants probably grows too fast with temperature, by roughly 15 kJ/mol in 100 K, and these rates give no reliable activation energy."}, "known_errors": "These calculations missed their check against measurements, in every method. On 31 measured rates of molecules in water, ωB97M-V's barriers are 13 kJ/mol (17%) off on average, which is over a hundredfold in rate. It orders 49 of 53 clearly different pairs of molecules' rates rightly, but its differences are about as far off as the measured ones are large. Against 19 etch rates of Si, Ge and their compounds, each taken as one site's barrier, it's 27 kJ/mol (30%) off, and orders only 16 of 21 clear pairs rightly, so it doesn't predict selectivities. Its 22 activation energies are 30 kJ/mol (51%) too low on average. No molecule tested an oxidation, fluoride's attack on Si, or any bond of Si or Ge but Si–O, and nothing tested HfO₂, ZrO₂, a low-k film or any III–V compound but AlN. For bonds of Ge, ωB97M-V rightly makes SiGe slower than Si in TMAH, but with a barrier 40 kJ/mol (46%) too high. That of Ge in H₂O₂ is 57 (83%) too high, which wrongly makes it slower than Si there, though it really etches far faster. In our oxidations by peroxides, ωB97M-V is on average 14 kJ/mol (about 12% of the barrier) above CCSD(T) at 100 highest saddles whose O–O is over 1.7 Å, by up to 49, but on average level with it at 292 shorter ones. So a barrier with a long O–O is probably too high, and its choice between two mechanisms with unlike O–O lengths is unreliable. The products' complex is the lowest oxidised form that was found, which may lie further steps beyond the last saddle. In our own tests, three new searches in place of the one, with an earlier and less thorough way of following them up, moved 102 barriers by 4 kJ/mol (6%) on average, 13 of them by over 10, and by at most 26. Converging and vibrating the structures again in a triple-zeta basis on every atom moved 21 smaller cases' barriers by 1.2 kJ/mol (1.4%) on average, and by at most 4. The forces leave out the grid's response. Adding it, on a finer grid, moved 34 structures' free energies by 0.3 kJ/mol on average (0.4% of a typical barrier), and by at most 3.", "separate_reactants": {"about": "The zero of every level is the cluster alone at 1 mol/L, and the etchant together with its waters at 1 mol/L, each in the continuum. The etchant's waters are arranged as in a further search, for forms with fewer hydrogen bonds, whose softer vibrations lower the free energy. ", "cluster": {"centre": "Si2", "centre's_charge": 1.15, "centre's_neighbours": [{"atoms": "Si2–Ge11", "group": "GeH(Si)(Si), which leaves", "length_ang": 2.4, "bond_order": 0.89, "charge": -0.18}, {"atoms": "Si2–O1", "group": "OH", "length_ang": 1.663, "bond_order": 0.76, "charge": -0.9, "hydrogen_bonds_accepted": 0, "angle_from_the_leaving_atom": 110}, {"atoms": "Si2–O3", "group": "OH", "length_ang": 1.663, "bond_order": 0.76, "charge": -0.9, "hydrogen_bonds_accepted": 0, "angle_from_the_leaving_atom": 111}, {"atoms": "Si2–Si4", "group": "SiH(Si)(Si)", "length_ang": 2.342, "bond_order": 0.94, "charge": -0.01, "angle_from_the_leaving_atom": 111}], "highest_filled_eV": -8.875, "lowest_empty_eV": 0.431}, "etchant_with_its_waters": {"molecules": "HO₂⁻ + 3 H₂O", "highest_filled_eV": -8.871, "imaginary_modes_counted_as_real_per_cm": ["54i"]}}, "mechanism": "oxidation in several steps", "lowest_path_found": [{"point": "the reactants' complex", "molecules": "GeSi₉H₁₅O₂⁻ + H₂O₂ + 3 H₂O", "free_energy_at_25_C_kJ_per_mol": {"ωB97M-V": -8.4, "PBE0-D3(BJ)": -13.9, "r²SCAN-D4": -17.3, "LC-ωPBE-D3(BJ)": -3.9, "ωB97M-V in C-PCM": -12.3}, "energy_without_thermal_terms_by_ωB97M-V_kJ_per_mol": -91.3, "centre": "Si2", "centre's_charge": 1.18, "centre's_neighbours": [{"atoms": "Si2–Ge11", "group": "GeH(Si)(Si), which leaves", "length_ang": 2.42, "bond_order": 0.84, "charge": -0.21}, {"atoms": "Si2–O1", "group": "O", "length_ang": 1.609, "bond_order": 0.92, "charge": -1.01, "hydrogen_bonds_accepted": 3, "angle_from_the_leaving_atom": 111}, {"atoms": "Si2–O3", "group": "OH", "length_ang": 1.674, "bond_order": 0.72, "charge": -0.93, "hydrogen_bonds_accepted": 0, "angle_from_the_leaving_atom": 108}, {"atoms": "Si2–Si4", "group": "SiH(Si)(Si)", "length_ang": 2.363, "bond_order": 0.89, "charge": -0.05, "angle_from_the_leaving_atom": 107}]}, {"point": "saddle 1", "what": "Between the two ends of its descents, Si2–O13 forms.", "unstable_mode_per_cm": "59i", "that_mode_mostly_changes": ["Si2–O13"], "free_energy_at_25_C_kJ_per_mol": {"ωB97M-V": 32.0, "PBE0-D3(BJ)": 36.2, "r²SCAN-D4": 25.2, "LC-ωPBE-D3(BJ)": 43.1, "ωB97M-V in C-PCM": 22.5}, "energy_without_thermal_terms_by_ωB97M-V_kJ_per_mol": -50.2, "centre": "Si2", "centre's_charge": 1.19, "centre's_neighbours": [{"atoms": "Si2–Ge11", "group": "GeH(Si)(Si), which leaves", "length_ang": 2.425, "bond_order": 0.85, "charge": -0.17}, {"atoms": "Si2–O1", "group": "OH", "length_ang": 1.652, "bond_order": 0.77, "charge": -0.92, "hydrogen_bonds_accepted": 0, "angle_from_the_leaving_atom": 97}, {"atoms": "Si2–O3", "group": "OH", "length_ang": 1.664, "bond_order": 0.75, "charge": -0.91, "hydrogen_bonds_accepted": 0, "angle_from_the_leaving_atom": 101}, {"atoms": "Si2–Si4", "group": "SiH(Si)(Si)", "length_ang": 2.355, "bond_order": 0.88, "charge": -0.05, "angle_from_the_leaving_atom": 106}, {"atoms": "Si2–O13", "group": "O(O)", "length_ang": 2.561, "bond_order": 0.13, "charge": -0.54, "hydrogen_bonds_accepted": 2, "angle_from_the_leaving_atom": 174}]}, {"point": "intermediate 1", "what": "an adduct", "molecules": "GeSi₉H₁₇O₄⁻ + 3 H₂O", "free_energy_at_25_C_kJ_per_mol": {"ωB97M-V": -2.2, "PBE0-D3(BJ)": 1.7, "r²SCAN-D4": -10.8, "LC-ωPBE-D3(BJ)": 18.6, "ωB97M-V in C-PCM": -14.5}, "energy_without_thermal_terms_by_ωB97M-V_kJ_per_mol": -86.3, "centre": "Si2", "centre's_charge": 1.31, "centre's_neighbours": [{"atoms": "Si2–Ge11", "group": "GeH(Si)(Si), which leaves", "length_ang": 2.584, "bond_order": 0.63, "charge": -0.29}, {"atoms": "Si2–O1", "group": "OH", "length_ang": 1.685, "bond_order": 0.71, "charge": -0.91, "hydrogen_bonds_accepted": 0, "angle_from_the_leaving_atom": 85}, {"atoms": "Si2–O3", "group": "OH", "length_ang": 1.7, "bond_order": 0.67, "charge": -0.87, "hydrogen_bonds_accepted": 1, "angle_from_the_leaving_atom": 92}, {"atoms": "Si2–Si4", "group": "SiH(Si)(Si)", "length_ang": 2.382, "bond_order": 0.82, "charge": -0.05, "angle_from_the_leaving_atom": 95}, {"atoms": "Si2–O13", "group": "O(O)", "length_ang": 1.807, "bond_order": 0.51, "charge": -0.54, "hydrogen_bonds_accepted": 1, "angle_from_the_leaving_atom": 176}]}, {"point": "saddle 2", "what": "Between the two ends of its descents, Ge11–O13 forms, Si2–Ge11 breaks, O13–O14 breaks and H19 moves from O3 to O14.", "unstable_mode_per_cm": "312i", "that_mode_mostly_changes": ["O13–O14", "Ge11–O13"], "free_energy_at_25_C_kJ_per_mol": {"ωB97M-V": 16.7, "PBE0-D3(BJ)": 10.8, "r²SCAN-D4": -15.8, "LC-ωPBE-D3(BJ)": 51.6, "ωB97M-V in C-PCM": 5.8}, "energy_without_thermal_terms_by_ωB97M-V_kJ_per_mol": -60.7, "centre": "Si2", "centre's_charge": 1.41, "centre's_neighbours": [{"atoms": "Si2–Ge11", "group": "GeH(Si)(Si), which leaves", "length_ang": 2.856, "bond_order": 0.39, "charge": -0.3}, {"atoms": "Si2–O1", "group": "OH", "length_ang": 1.677, "bond_order": 0.7, "charge": -0.91, "hydrogen_bonds_accepted": 0, "angle_from_the_leaving_atom": 90}, {"atoms": "Si2–O3", "group": "OH", "length_ang": 1.702, "bond_order": 0.65, "charge": -0.9, "hydrogen_bonds_accepted": 1, "angle_from_the_leaving_atom": 164}, {"atoms": "Si2–Si4", "group": "SiH(Si)(Si)", "length_ang": 2.351, "bond_order": 0.86, "charge": -0.06, "angle_from_the_leaving_atom": 91}, {"atoms": "Si2–O13", "group": "O(O)", "length_ang": 1.713, "bond_order": 0.66, "charge": -0.57, "hydrogen_bonds_accepted": 0, "angle_from_the_leaving_atom": 65}], "other_changing_bonds": [{"atoms": "Ge11–O13", "length_ang": 2.649, "bond_order": 0.13}, {"atoms": "O13–O14", "length_ang": 1.593, "bond_order": 0.86}]}, {"point": "the products' complex", "molecules": "GeSi₉H₁₅O₃⁻ + 4 H₂O", "free_energy_at_25_C_kJ_per_mol": {"ωB97M-V": -445.5, "PBE0-D3(BJ)": -426.9, "r²SCAN-D4": -443.3, "LC-ωPBE-D3(BJ)": -432.6, "ωB97M-V in C-PCM": -447.3}, "energy_without_thermal_terms_by_ωB97M-V_kJ_per_mol": -528.8, "centre": "Si2", "centre's_charge": 1.55, "centre's_neighbours": [{"atoms": "Si2–Ge11", "group": "GeH(O)(Si)(Si), which leaves", "length_ang": 3.234, "bond_order": 0, "charge": 0.5}, {"atoms": "Si2–O1", "group": "O", "length_ang": 1.593, "bond_order": 0.96, "charge": -1.07, "hydrogen_bonds_accepted": 2}, {"atoms": "Si2–O3", "group": "OH", "length_ang": 1.663, "bond_order": 0.71, "charge": -0.94, "hydrogen_bonds_accepted": 0}, {"atoms": "Si2–Si4", "group": "SiH(Si)(Si)", "length_ang": 2.363, "bond_order": 0.8, "charge": -0.13}, {"atoms": "Si2–O13", "group": "O(Ge)", "length_ang": 1.653, "bond_order": 0.71, "charge": -0.96, "hydrogen_bonds_accepted": 1}]}], "barrier": {"at_25_C_kJ_per_mol": {"ωB97M-V": 40.3, "PBE0-D3(BJ)": 50.1, "r²SCAN-D4": 42.5, "LC-ωPBE-D3(BJ)": 55.5, "ωB97M-V in C-PCM": 34.8}, "range_over_the_methods_kJ_per_mol": 20.7, "that_range_as_percent_of_ωB97M-V's_barrier": 51, "by_ωB97M-V_it_runs": "from the reactants' complex to saddle 1", "its_parts_by_ωB97M-V_kJ_per_mol": {"energy_in_a_vacuum": 18.2, "the_continuum": 22.9, "zero_point_energy": -2.6, "thermal_enthalpy": -1.9, "minus_T_times_entropy": 3.9}, "the_same_rise_by_the_structures'_B3LYP-D4_kJ_per_mol": 52.2}, "rates": [{"celsius": 25, "barrier_by_ωB97M-V_kJ_per_mol": 40.3, "log10_of_the_rate_per_second_with_1_mol_per_L_of_etchant": {"ωB97M-V": 5.7, "PBE0-D3(BJ)": 4.0, "r²SCAN-D4": 5.3, "LC-ωPBE-D3(BJ)": 3.1, "ωB97M-V in C-PCM": 6.7}, "log10_of_the_dilute_rate_constant_from_the_separate_reactants_by_ωB97M-V_L_per_mol_s": 7.2}, {"celsius": 80, "barrier_by_ωB97M-V_kJ_per_mol": 44.8, "log10_of_the_rate_per_second_with_1_mol_per_L_of_etchant": {"ωB97M-V": 6.2, "PBE0-D3(BJ)": 5.4, "r²SCAN-D4": 6.5, "LC-ωPBE-D3(BJ)": 3.4, "ωB97M-V in C-PCM": 7.6}}], "net_reaction": {"about": "That bond's reaction with the neutral reagent, between separate molecules in the continuum with no explicit water, each at 1 mol/L but for water, which is pure. The path's own products may differ from these, as by taking up water. Against eight measured equilibria, ωB97M-V's net reactions are 28 kJ/mol (109%) too favourable for the four in which HF replaces a borate's OH, and 6 (47%) off on average for the rest.", "smiles": "OO + O[Si]1(O)[SiH]2[SiH2][SiH]3[SiH2][SiH]([SiH2]2)[SiH2][GeH]1[SiH2]3 >> O + O[Si]1(O)[O][GeH]2[SiH2][SiH]3[SiH2][SiH]([SiH2][SiH]1[SiH2]3)[SiH2]2", "free_energy_at_25_C_kJ_per_mol": {"ωB97M-V": -446.6, "PBE0-D3(BJ)": -424.8, "r²SCAN-D4": -439.1, "LC-ωPBE-D3(BJ)": -438.0, "ωB97M-V in C-PCM": -444.9}, "energy_without_thermal_terms_by_ωB97M-V_kJ_per_mol": -463.1}, "other_saddles_or_held_points": {"about": "These are the structures' own B3LYP-D4 energies, with no thermal terms, above the reactants' complex. None is on the paths above.", "list": [{"between": ["intermediate 1", "an intermediate with the bond broken and a new group on the centre"], "is_a_saddle": true, "energy_kJ_per_mol": 34.1, "changing_bonds_ang": ["Si–Ge 3.17"]}, {"between": ["the products' complex", "an intermediate with the bond broken and a new group on the centre"], "is_a_saddle": true, "energy_kJ_per_mol": 38.6, "changing_bonds_ang": ["Ge–O 2.70", "O–O 1.63"]}, {"between": ["the products' complex", "an intermediate with the bond broken and a new group on the centre"], "is_a_saddle": true, "energy_kJ_per_mol": 39.2, "changing_bonds_ang": ["Ge–O 3.21", "O–O 1.47"]}, {"between": ["an intermediate with the bond broken and a new group on the centre", "an adduct"], "is_a_saddle": true, "energy_kJ_per_mol": 63.8, "changing_bonds_ang": ["Si–Ge 2.62"]}, {"between": ["the reactants' complex", "an adduct"], "is_a_saddle": true, "energy_kJ_per_mol": 79.2, "changing_bonds_ang": ["Si–O 2.11", "O–H 1.35", "O–H 1.10"]}]}, "starts_in_the_search": 8607, "series": ["M(OH)₂–M′ in a ten-atom cage, as on a (100) face, in which what changes is the elements", "Si(OH)₂–Ge on an edge of a ten-atom cage cut from silicon and capped with H, as on a (100) face, with Si elsewhere with each etchant"], "structures_ang": {"the separate cluster": ["O 2.396 -1.048 -2.482", "Si 1.957 0.126 -1.388", "O 2.993 1.426 -1.440", "Si -0.138 0.924 -2.066", "Si -0.821 2.575 -0.543", "Si -0.976 1.686 1.625", "Si -2.504 -0.097 1.616", "Si -1.804 -1.776 0.129", "Si -1.653 -0.868 -2.031", "Si 0.284 -2.594 0.819", "Ge 1.867 -0.798 0.825", "Si 1.120 0.905 2.333", "H 3.134 -1.639 -2.262", "H 3.863 1.353 -1.016", "H -0.049 1.498 -3.440", "H 0.149 3.705 -0.560", "H -2.150 3.110 -0.949", "H -1.461 2.748 2.555", "H -3.848 0.401 1.209", "H -2.624 -0.662 2.989", "H -2.806 -2.882 0.126", "H -1.213 -1.916 -2.994", "H -2.998 -0.393 -2.458", "H 0.743 -3.668 -0.104", "H 0.164 -3.183 2.181", "H 3.261 -1.318 1.254", "H 2.102 2.024 2.358", "H 1.012 0.361 3.715"], "the reactants' complex": ["O -1.371 1.076 -1.613", "Si -1.295 0.143 -0.304", "O -2.720 -0.705 -0.080", "Si -0.942 1.374 1.681", "Si 1.116 2.493 1.529", "Si 2.889 0.969 1.314", "Si 2.899 -0.434 3.198", "Si 0.863 -1.591 3.370", "Si -0.884 -0.035 3.557", "Si 0.556 -2.891 1.443", "Ge 0.500 -1.470 -0.485", "Si 2.609 -0.344 -0.609", "O -3.430 0.487 -3.107", "O -3.539 -0.909 -2.750", "O 0.034 0.461 -3.754", "O -1.409 -1.819 -4.098", "O -1.455 3.734 -1.474", "H -2.785 -1.325 -3.265", "H -3.141 -0.950 -0.937", "H -2.024 2.388 1.873", "H 1.344 3.326 2.744", "H 1.109 3.416 0.358", "H 4.181 1.716 1.251", "H 3.120 0.380 4.426", "H 4.024 -1.407 3.097", "H 0.891 -2.459 4.585", "H -0.694 0.764 4.801", "H -2.181 -0.758 3.690", "H 1.659 -3.890 1.343", "H -0.720 -3.653 1.555", "H 0.356 -2.382 -1.733", "H 2.652 0.521 -1.823", "H 3.741 -1.308 -0.714", "H -2.651 0.793 -2.532", "H 0.964 0.356 -3.506", "H -0.439 0.728 -2.908", "H -0.981 -2.507 -3.564", "H -0.811 -1.030 -4.010", "H -0.630 4.006 -1.046", "H -1.405 2.737 -1.505"], "saddle 1": ["O -1.115 -1.586 -1.243", "Si -1.203 -0.106 -0.512", "O -2.526 0.860 -0.806", "Si 0.829 1.068 -0.311", "Si 0.732 2.711 1.365", "Si 0.322 1.808 3.489", "Si 2.009 0.250 3.977", "Si 2.053 -1.447 2.354", "Si 2.497 -0.480 0.260", "Si -0.039 -2.509 2.349", "Ge -1.717 -0.922 1.712", "Si -1.765 0.746 3.427", "O -0.860 0.626 -2.943", "O -1.317 2.010 -3.003", "O 1.393 0.002 -4.080", "O -0.144 -2.313 -3.722", "O -2.367 -0.784 -4.529", "H -0.736 -1.723 -2.146", "H -2.391 1.441 -1.586", "H 1.254 1.784 -1.550", "H 2.025 3.456 1.388", "H -0.334 3.700 1.034", "H 0.339 2.896 4.512", "H 1.774 -0.349 5.322", "H 3.328 0.944 4.023", "H 3.136 -2.417 2.692", "H 3.830 0.186 0.311", "H 2.577 -1.546 -0.779", "H -0.292 -3.072 3.707", "H -0.017 -3.655 1.396", "H -3.085 -1.661 1.735", "H -2.072 0.143 4.756", "H -2.822 1.760 3.150", "H -0.545 2.515 -2.687", "H 0.566 0.367 -3.626", "H 2.109 0.113 -3.437", "H -0.949 -1.961 -4.162", "H 0.534 -1.622 -3.900", "H -3.158 -1.053 -4.040", "H -1.855 -0.180 -3.896"], "intermediate 1": ["O -2.835 -0.062 0.543", "Si -1.168 -0.170 0.766", "O -0.620 -1.477 1.706", "Si 0.430 1.398 -0.047", "Si -0.387 2.579 -1.908", "Si -0.540 1.263 -3.841", "Si 1.597 0.426 -4.332", "Si 2.381 -0.904 -2.565", "Si 2.483 0.408 -0.625", "Si 0.851 -2.622 -2.142", "Ge -1.188 -1.599 -1.386", "Si -1.994 -0.510 -3.368", "O -1.192 0.924 2.205", "O -2.294 0.709 3.156", "O -1.233 -1.473 4.369", "O 1.032 -0.423 5.579", "O 0.813 1.676 3.867", "H -3.273 0.355 1.307", "H -0.550 -2.330 1.253", "H 0.800 2.466 0.935", "H 0.520 3.735 -2.171", "H -1.727 3.152 -1.589", "H -1.015 2.102 -4.983", "H 2.539 1.557 -4.577", "H 1.549 -0.381 -5.586", "H 3.745 -1.415 -2.897", "H 2.971 -0.430 0.510", "H 3.488 1.495 -0.814", "H 0.691 -3.467 -3.363", "H 1.429 -3.512 -1.091", "H -2.161 -2.822 -1.229", "H -3.362 0.048 -3.157", "H -2.086 -1.410 -4.557", "H -1.962 -0.054 3.707", "H -0.435 -1.165 4.861", "H -0.914 -1.639 3.451", "H 0.879 -0.088 6.475", "H 1.016 0.379 4.995", "H 1.599 1.878 3.337", "H 0.122 1.403 3.208"], "saddle 2": ["O 1.455 0.962 2.908", "Si 0.526 1.193 1.532", "O 0.921 2.828 1.277", "Si 1.476 0.275 -0.412", "Si 2.853 -1.583 0.015", "Si 1.691 -3.574 0.437", "Si 0.252 -4.007 -1.365", "Si -1.284 -2.250 -1.617", "Si -0.076 -0.296 -2.082", "Si -2.463 -1.941 0.382", "Ge -0.884 -1.235 2.058", "Si 0.433 -3.243 2.382", "O -1.161 1.383 1.764", "O -1.634 2.904 1.744", "O -2.703 2.911 -0.739", "O 1.565 4.111 -1.032", "O -0.754 3.783 -2.436", "H 1.423 0.075 3.295", "H 0.119 3.361 1.474", "H 2.389 1.274 -1.056", "H 3.749 -1.281 1.169", "H 3.737 -1.773 -1.173", "H 2.672 -4.695 0.565", "H 1.039 -4.179 -2.621", "H -0.476 -5.287 -1.129", "H -2.182 -2.550 -2.773", "H -1.019 0.834 -2.317", "H 0.683 -0.488 -3.353", "H -3.213 -3.196 0.698", "H -3.500 -0.890 0.150", "H -1.758 -1.200 3.370", "H 1.386 -3.081 3.521", "H -0.356 -4.478 2.680", "H -3.435 3.540 -0.826", "H -2.005 3.238 -1.364", "H -2.057 2.922 0.841", "H 1.679 5.037 -0.772", "H 1.393 3.625 -0.184", "H -0.581 3.067 -3.066", "H 0.100 3.902 -1.946"], "the products' complex": ["O 1.159 2.814 0.075", "Si 0.320 1.555 -0.423", "O -0.051 1.579 -2.044", "Si 1.532 -0.425 0.014", "Si 1.167 -1.955 -1.721", "Si -1.082 -2.619 -1.760", "Si -1.480 -3.794 0.235", "Si -1.198 -2.381 2.090", "Si 0.947 -1.415 2.060", "Si -2.951 -0.826 2.016", "Ge -2.707 0.516 0.044", "Si -2.617 -0.851 -1.933", "O -1.144 1.437 0.336", "O -0.825 2.280 3.026", "O 1.906 2.818 2.588", "O 3.320 3.215 -1.364", "O 2.321 1.743 -3.441", "H 2.787 2.275 -2.745", "H 0.737 1.611 -2.640", "H 3.000 -0.150 0.076", "H 1.540 -1.340 -3.027", "H 1.984 -3.194 -1.571", "H -1.321 -3.535 -2.915", "H -2.860 -4.357 0.245", "H -0.526 -4.936 0.317", "H -1.337 -3.189 3.339", "H 1.901 -2.516 2.386", "H 1.048 -0.419 3.163", "H -2.992 0.038 3.226", "H -4.246 -1.556 1.920", "H -3.767 1.634 -0.086", "H -2.415 -0.042 -3.162", "H -3.980 -1.453 -2.004", "H 0.137 2.479 3.015", "H 2.419 2.009 2.732", "H 1.666 2.804 1.606", "H 2.498 3.113 -0.783", "H 3.370 4.159 -1.577", "H 2.741 0.869 -3.415", "H -1.004 2.004 2.102"]}, "run_times": ["search by a learned potential (OrbMol-v2) plus a model of solvation (40 atoms): 776 s on 32 vCPUs (AMD EPYC).", "convergence of saddles, with the descents to their ends, by B3LYP-D4 in C-PCM water, in PySCF, 8 runs (40 atoms): 2,170 to 4,495 s each on 32 vCPUs (AMD EPYC, Intel Xeon).", "relaxation of the lowest candidates by B3LYP-D4 in C-PCM water, in PySCF, 3 runs (40 atoms): 1,773 to 2,398 s each on 32 vCPUs (AMD EPYC, Intel Xeon).", "vibrations by B3LYP-D4 in C-PCM water, in PySCF, 17 runs (28 to 40 atoms): 830 to 2,267 s each on 32 vCPUs (AMD EPYC, Intel Xeon).", "def2-TZVPD single points in PySCF, in four functionals in SMD water, and in ωB97M-V also in C-PCM and a vacuum, 10 runs (40 atoms): 1,186 to 2,053 s each on 16 vCPUs (AMD EPYC, Intel Xeon).", "search by a learned potential (OrbMol-v2) plus a model of solvation, 3 runs (12 to 29 atoms): 286 to 592 s each on 16 vCPUs (AMD EPYC).", "relaxation of the lowest candidates by B3LYP-D4 in C-PCM water, in PySCF, 2 runs (28 to 29 atoms): 655 to 1,088 s each on 16 vCPUs (AMD EPYC).", "relaxation of the lowest candidates by B3LYP-D4 in C-PCM water, in PySCF, 3 runs (3 to 12 atoms): 17 to 139 s each on 4 vCPUs (AMD EPYC).", "vibrations by B3LYP-D4 in C-PCM water, in PySCF, 3 runs (3 to 12 atoms): 7 to 170 s each on 4 vCPUs (AMD EPYC).", "search by a learned potential (OrbMol-v2) plus a model of solvation, 2 runs (3 to 4 atoms): 10 to 60 s each on 4 vCPUs (AMD EPYC).", "def2-TZVPD single points in PySCF, in four functionals in SMD water, and in ωB97M-V also in C-PCM and a vacuum, 2 runs (28 to 29 atoms): 785 to 1,087 s each on 8 vCPUs (Intel Xeon).", "def2-TZVPD single points in PySCF, in four functionals in SMD water, and in ωB97M-V also in C-PCM and a vacuum, 3 runs (3 to 12 atoms): 18 to 158 s each on 4 vCPUs (AMD EPYC, Intel Xeon)."]}